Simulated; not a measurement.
{"formula": "Eu2CrO3", "space_group": "Immm", "property": "Mössbauer parameters", "of": {"nucleus": "151Eu"}, "method": {"name": "r²SCAN", "program": "dft", "known_error": "In our tests its isomer shifts missed 26 measured ones by 1.3 mm/s on average, of a range of 14."}, "notes": ["The parameters are for atoms at rest. Velocities are for the γ ray of 21.54 keV. They are calculated without the U, on the structure and in the magnetic order that r²SCAN+U gave. The coupling is eQVzz, for the ground level's tabulated quadrupole moment Q of +903 mb (Stone, IAEA, INDC(NDS)-0833, 2021).", "The isomer shift is against EuF₃, from the density at the nucleus by a straight line that is fitted to the measured shifts of 26 sites. It spreads the shifts of Eu(II) about half as widely again as they are measured. For Eu(III) it has held only in oxides and a fluoride. Beside Cl and Br, r²SCAN left that ion partly divalent, and its shift 4 mm/s too low. We haven't compared this nucleus's calculated couplings with measured ones.", "Spin–orbit coupling is left out, which can move the gradients at and beside Eu. In our tests it moved some heavy elements' by next to nothing, and Bi's in Bi₂Se₃ by over half.", "The gradients are those of the magnetic state, whose order, uneven filling of the orbitals or slight distortion can give a site a gradient or an asymmetry that the structure's symmetry forbids.", "In a metal, Eu that is really trivalent or of intermediate valence can come out too nearly divalent, with a shift that is several mm/s too low.", "The remaining notes are on the crystal's structure and ground state.", "r²SCAN can make the volume of a compound of divalent Eu 5% too small.", "r²SCAN+U can choose the wrong magnetic order, or give one to a crystal that really has none."], "caution": "The crystal's structure or ground state is in some doubt; see the notes after the results.", "values": {"sites": {"Eu": {"isomer_shift_mm_per_s": -9.0, "quadrupole_coupling_mm_per_s": -5.29, "Vzz_1e21_V_per_m2": -4.21, "asymmetry": 0.5, "Vzz_axis": "along c (towards a neighbouring O)"}}}, "structure": {"cell": {"a": 3.479, "b": 3.874, "c": 12.617}, "sites": [["Eu", "4i", 0, 0, 0.3532], ["Cr", "2a", 0, 0, 0], ["O", "2d", 0.5, 0, 0.5], ["O", "4i", 0, 0, 0.1611]], "relaxed_in": "r²SCAN+U (U = 1 eV on Cr)", "starting_structure": "a calculated one from the Open Quantum Materials Database"}, "ground_state": {"method": "r²SCAN+U", "program": "dft", "energy_above_hull_meV_per_atom": 45, "magnetic_order": "antiferromagnetic"}, "notes_on_the_results": {"notes": ["No hyperfine field is given, since in our tests at Eu and Gd its contact part was 3 to 8 times the whole measured field.", "The remaining notes are on the crystal's structure and ground state.", "The lowest calculated mixture of competing phases rests on the fitted energy of Cr, with which that metal's compounds are usually off by 0.1 eV for each of its atoms, and seldom by over 0.3. Alloys and other metal-rich compounds of Cr are left out in r²SCAN+U, and one of them might lower the mixture.", "In its magnetic order, a distortion strains the crystal by up to 0.3%, which is averaged out in the structure that is given.", "The electrons with a U may settle in several states, and this is the lowest that a search found in this cell.", "r²SCAN puts europium's filled 4f states too high, which often closes a gap. In that functional the crystal's electrons nearly fill whole bands, so the real one may well be a semiconductor."]}, "run_times": {"this_property": ["r²SCAN single point (12 atoms, 60 k-points, spin-polarised): 76 s on 4 vCPUs (Intel Xeon).", "r²SCAN single point (12 atoms, 525 k-points, spin-polarised): 90 s on 16 vCPUs (Intel Xeon).", "r²SCAN single point with electric field gradients, 2 runs (12 atoms, spin-polarised): 96 s (525 k-points) and 3.1 min (1,152 k-points) on 16 vCPUs (Intel Xeon).", "Together these used 1.7 vCPU-hours."]}}